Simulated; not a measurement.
{"series": "Core levels of the products of the adsorption of the compounds MF6 on bare RuAl(110)", "what_changes": "the central atom M", "about": "These values are gathered from the members' own records, and the series may have further members that aren't given here. A pair of members is compared in the methods that have both. The methods disagree on it if two put it in opposite orders, each by more than any stated margin, and it's otherwise too close to tell if one is within that margin. Signs are counted likewise. A percentage is null where the mean size is within the margin. Agreement between methods doesn't show that they're right.", "quantities": [{"quantity": "shift of the named atom's line from the free molecule's, in eV", "methods_and_checks": ["Plane-wave PAW DFT in VASP 6.6.1, as the difference of total energies with and without a core hole, corrected on a surface for the hole's periodic images. Each functional takes the same structure, which r²SCAN+rVV10 in our DFT code relaxed, mostly from a learned potential's proposal. Each element's binding energies are tied to one measured line, so the functionals' agreement on their size shows little, and it's their changes between members that test them. The runs have a frozen core, and on our test molecules r²SCAN's 2p shifts of Al, Si, P and S were on average 6 to 7% larger than all-electron PySCF's, by up to 0.6 eV, and some metals' were off by as large a share or more. A small shift whose initial- and final-state parts nearly cancel can be off by a larger one. A member with unlike atoms of an element gives the sort that its note names. Unless the quantity names an element, that atom can be of another element from one member to the next, as the one that binds comes first. Outside metals each face has its own zero, its vacuum level, so a change of binding energy between faces includes that of their potentials, and spectra wouldn't show it as it stands. Members can differ in their site and coverage, and their own records have the known errors."], "members": [{"member": "SF6", "note": "2p3/2 of S in F3S, bonded to 3 F, and to Ru of the surface; counted from free SF6's S bonded to 6 F; its sort is unchecked against measurements", "r²SCAN": -8.28, "RPBE": -8.09, "PBEsol": -7.88}, {"member": "MoF6", "note": "3d5/2 of Mo in F5Mo, bonded to 5 F, and to Ru of the surface; counted from free MoF6's Mo bonded to 6 F; its sort is unchecked against measurements", "r²SCAN": -8.88, "RPBE": -8.43, "PBEsol": -8.2}, {"member": "WF6", "note": "4f7/2 of W in F4W, bonded to 4 F, and to Ru of the surface; counted from free WF6's W bonded to 6 F; its sort is unchecked against measurements", "r²SCAN": -7.49, "RPBE": -7.11, "PBEsol": -6.93}], "agreement": {"margin": 0.1, "all methods": {"on_each_member's_sign": {"agree": 3, "disagree": 0}, "on_each_pair's_order": {"agree": 3, "disagree": 0}}, "RPBE against r²SCAN": {"on_each_member's_sign": {"agree": 3, "disagree": 0}, "on_each_pair's_order": {"agree": 3, "disagree": 0}, "mean_difference": 0.34, "mean_absolute_difference_as_percent_of_the_mean_size": 4.1, "mean_absolute_difference_in_changes_between_members_as_percent_of_their_mean_size": 18.7}, "PBEsol against r²SCAN": {"on_each_member's_sign": {"agree": 3, "disagree": 0}, "on_each_pair's_order": {"agree": 3, "disagree": 0}, "mean_difference": 0.547, "mean_absolute_difference_as_percent_of_the_mean_size": 6.7, "mean_absolute_difference_in_changes_between_members_as_percent_of_their_mean_size": 20.1}}}, {"quantity": "F 1s binding energy from the Fermi level, in eV", "methods_and_checks": ["Plane-wave PAW DFT in VASP 6.6.1, as the difference of total energies with and without a core hole, corrected on a surface for the hole's periodic images. Each functional takes the same structure, which r²SCAN+rVV10 in our DFT code relaxed, mostly from a learned potential's proposal. Each element's binding energies are tied to one measured line, so the functionals' agreement on their size shows little, and it's their changes between members that test them. The runs have a frozen core, and on our test molecules r²SCAN's 2p shifts of Al, Si, P and S were on average 6 to 7% larger than all-electron PySCF's, by up to 0.6 eV, and some metals' were off by as large a share or more. A small shift whose initial- and final-state parts nearly cancel can be off by a larger one. A member with unlike atoms of an element gives the sort that its note names. Unless the quantity names an element, that atom can be of another element from one member to the next, as the one that binds comes first. Outside metals each face has its own zero, its vacuum level, so a change of binding energy between faces includes that of their potentials, and spectra wouldn't show it as it stands. Members can differ in their site and coverage, and their own records have the known errors."], "members": [{"member": "SF6", "note": "1s of F, bonded to 2 Al of the surface; its sort is unchecked against measurements", "r²SCAN": 684.78, "RPBE": 684.7, "PBEsol": 684.81}, {"member": "MoF6", "note": "1s of F, bonded to Al and Ru of the surface; its sort is unchecked against measurements", "r²SCAN": 684.23, "RPBE": 684.17, "PBEsol": 684.28}, {"member": "WF6", "note": "1s of F, bonded to 2 Al and Ru of the surface; its sort is unchecked against measurements", "r²SCAN": 684.68, "RPBE": 684.61, "PBEsol": 684.72}], "agreement": {"margin": 0.1, "all methods": {"on_each_member's_sign": {"agree": 3, "disagree": 0}, "on_each_pair's_order": {"agree": 2, "disagree": 0, "too_close_to_tell": 1}}, "RPBE against r²SCAN": {"on_each_member's_sign": {"agree": 3, "disagree": 0}, "on_each_pair's_order": {"agree": 2, "disagree": 0, "too_close_to_tell": 1}, "mean_difference": -0.07, "mean_absolute_difference_as_percent_of_the_mean_size": 0.0, "mean_absolute_difference_in_changes_between_members_as_percent_of_their_mean_size": 3.6}, "PBEsol against r²SCAN": {"on_each_member's_sign": {"agree": 3, "disagree": 0}, "on_each_pair's_order": {"agree": 2, "disagree": 0, "too_close_to_tell": 1}, "mean_difference": 0.04, "mean_absolute_difference_as_percent_of_the_mean_size": 0.0, "mean_absolute_difference_in_changes_between_members_as_percent_of_their_mean_size": 3.6}}}, {"quantity": "shift from the substrate's own line, of a surface atom that the species has changed, in eV", "methods_and_checks": ["Plane-wave PAW DFT in VASP 6.6.1, as the difference of total energies with and without a core hole, corrected on a surface for the hole's periodic images. Each functional takes the same structure, which r²SCAN+rVV10 in our DFT code relaxed, mostly from a learned potential's proposal. Each element's binding energies are tied to one measured line, so the functionals' agreement on their size shows little, and it's their changes between members that test them. The runs have a frozen core, and on our test molecules r²SCAN's 2p shifts of Al, Si, P and S were on average 6 to 7% larger than all-electron PySCF's, by up to 0.6 eV, and some metals' were off by as large a share or more. A small shift whose initial- and final-state parts nearly cancel can be off by a larger one. A member with unlike atoms of an element gives the sort that its note names. Unless the quantity names an element, that atom can be of another element from one member to the next, as the one that binds comes first. Outside metals each face has its own zero, its vacuum level, so a change of binding energy between faces includes that of their potentials, and spectra wouldn't show it as it stands. Members can differ in their site and coverage, and their own records have the known errors."], "members": [{"member": "SF6", "note": "2p3/2 of surface Al bonded to 6 Ru and 2 Al, and to 2 F of the species; its sort is unchecked against measurements", "r²SCAN": 1.42, "RPBE": 1.36, "PBEsol": 1.31}, {"member": "MoF6", "note": "3d5/2 of surface Ru bonded to 6 Al and 4 Ru, and to Mo of the species; its sort is unchecked against measurements", "r²SCAN": 0.84, "RPBE": 0.79, "PBEsol": 0.77}, {"member": "WF6", "note": "2p3/2 of surface Al bonded to 6 Ru and Al, and to 2 F of the species; its sort is unchecked against measurements", "r²SCAN": 1.37, "RPBE": 1.3, "PBEsol": 1.27}], "agreement": {"margin": 0.1, "all methods": {"on_each_member's_sign": {"agree": 3, "disagree": 0}, "on_each_pair's_order": {"agree": 2, "disagree": 0, "too_close_to_tell": 1}}, "RPBE against r²SCAN": {"on_each_member's_sign": {"agree": 3, "disagree": 0}, "on_each_pair's_order": {"agree": 2, "disagree": 0, "too_close_to_tell": 1}, "mean_difference": -0.06, "mean_absolute_difference_as_percent_of_the_mean_size": 5.0, "mean_absolute_difference_in_changes_between_members_as_percent_of_their_mean_size": 3.4}, "PBEsol against r²SCAN": {"on_each_member's_sign": {"agree": 3, "disagree": 0}, "on_each_pair's_order": {"agree": 2, "disagree": 0, "too_close_to_tell": 1}, "mean_difference": -0.0933, "mean_absolute_difference_as_percent_of_the_mean_size": 7.7, "mean_absolute_difference_in_changes_between_members_as_percent_of_their_mean_size": 6.9}}}]}